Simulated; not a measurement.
{"formula": "Cu3Mo4O12", "space_group": "R-3", "property": "relaxed structure and formation energy", "method": {"name": "r²SCAN+U (U = 2.7 eV on Mo)", "program": "dft", "known_error": "On oxides and halides with a U in our tests, it missed measured formation enthalpies by 0.03 eV per atom and volumes by 1% on average."}, "notes": ["A learned potential took the relaxation's first steps, and DFT finished it. No distortion of lower symmetry was looked for, except any that an order of spins or orbitals brings, so the crystal may be unstable against one.", "The hull is built from a list of measured and predicted phases of these elements, in the same method. Most of those were relaxed by a learned potential and then loosely by DFT, which in a few left the potential's cell as it was.", "The energies of the metals with a U, and of O₂, F₂ and Cl₂, each have a shift that is fitted to measured formation enthalpies.", "A label such as Mo1 counts that element's sites, in the structure's order.", "The formation energy is relative to fcc Cu, Mo's fitted energy and O₂'s fitted energy.", "r²SCAN binds monovalent Cu in oxides too weakly against divalent Cu and the metal, by about 0.1 eV for each Cu atom in our test against measurement. So it makes Cu₂O unstable against CuO and Cu, though the real one is stable.", "The gap in r²SCAN+U may be too narrow, but a U on Mo or W can also open a gap in a crystal that is really a metal.", "r²SCAN+U can choose the wrong magnetic order, or give one to a crystal that really has none.", "With a U, an order of the d orbitals can distort a crystal far more than it really does."], "caution": "Some of these results are doubtful; see the notes after them.", "structure": {"cell": {"a": 10.573, "c": 6.485}, "sites": [["Cu", "9d", 0.5, 0, 0.5], ["Mo", "3a", 0, 0, 0], ["Mo", "9e", 0.5, 0, 0], ["O", "18f", 0.014, 0.1579, 0.1672], ["O", "18f", 0.0477, 0.2716, 0.5848]], "relaxed_in": "r²SCAN+U (U = 2.7 eV on Mo)", "before_relaxation": {"source": "a calculated one from the Materials Project", "space_group": "Im-3", "cell": {"a": 7.587}, "sites": [["Cu", "6b", 0, 0.5, 0.5], ["Mo", "8c", 0.25, 0.25, 0.25], ["O", "24g", 0, 0.1804, 0.3122]]}}, "values": {"formation_energy_eV_per_atom": -1.638, "energy_above_hull_meV_per_atom": 4, "band_gap_eV": 0.24, "gap_is_direct": true, "least_direct_gap_eV": 0.24, "density_g_per_cm3": 6.08, "volume_Å3_per_atom": 11.01, "magnetic_order": "ferrimagnetic", "kind_of_order_is_decided_in_this_method": true, "net_moment_μB_per_formula_unit": 3.0, "dimensions_of_bonding": 3, "is_polar": false, "nearest_neighbours_Å": {"Mo–O": 1.93, "Cu–O": 1.95}, "neighbours": {"Cu": "8 O (4 at 1.95 to 1.96 and 4 at 2.76 to 2.78 Å) [CuO₄ square; 4 more O at 3.33 to 3.35 Å]", "Mo1": "6 O at 1.93 Å [MoO₆ octahedron]", "Mo2": "6 O (2 at 1.96, 2 at 2.03 and 2 at 2.05 Å) [MoO₆ octahedron]", "O1": "2 Mo at 1.93 and 2.05 Å and 2 Cu at 1.96 and 2.78 Å", "O2": "2 Cu at 1.95 and 2.76 Å and 2 Mo at 1.96 and 2.03 Å"}, "shortest_distances_of_other_pairs_Å": {"Cu–Mo": 3.24, "Cu–Cu": 3.74, "Mo–Mo": 3.74}, "lowest_mixture_of_other_formulas": [{"formula": "MoO2", "space_group": "P4_2/mnm", "share_of_atoms": 0.474, "formation_energy_eV_per_atom": -2.052, "structure_is_from": "the Materials Project"}, {"formula": "CuMoO4", "space_group": "P-1", "share_of_atoms": 0.316, "formation_energy_eV_per_atom": -1.561, "structure_is_from": "the Materials Project"}, {"formula": "CuO", "space_group": "C2/c", "share_of_atoms": 0.21, "formation_energy_eV_per_atom": -0.845, "structure_is_from": "the Materials Project"}], "energy_above_that_mixture_meV_per_atom": 4}, "notes_on_the_results": {"notes": ["The crystal's relaxation began in space group Im-3 with 19 atoms in the primitive cell, and didn't keep that symmetry.", "Another structure of this formula, one from the Materials Project in space group Im-3, lies 10 meV per atom above the crystal.", "Against the structure on which the magnetic orders were first compared, the lowest one's relaxation shifts atoms by up to 0.06 Å.", "Occupations of the d shells' natural orbitals, out of 1 for each spin, with U = 2.7 eV on Mo: Mo1, majority 0.47 × 2, 0.46, 0.40 × 2 and minority 0.39 × 2, 0.33 × 2, 0.31; Mo2, majority 0.91, 0.86, 0.42, 0.37, 0.34 and minority 0.33, 0.31, 0.21, 0.18, 0.16.", "The electrons with a U may settle in several states, and this is the lowest that a search found in this cell. The orbitals with a U have less symmetry than the starting structure, and the atoms were free to follow.", "The band gap is direct, at the zone-boundary point k = (0.5, 0, 0.5). Both edges of the gap belong to the majority spin. Here k is in the reciprocal axes of the conventional cell."]}, "run_times": {"relaxation_and_ground_state": ["The learned potential PET-MAD, first guess at the structure, which DFT may not use (19 atoms): 11 s on 4 vCPUs (AMD EPYC).", "r²SCAN+U single point, 13 runs (19 atoms): from 7 s (5×5×5 k-mesh, light settings) to 37 s (4×4×4 k-mesh, spin-polarised) on 4 vCPUs (AMD EPYC), summing to 3.5 min.", "r²SCAN+U single point, 42 runs (spin-polarised): from 8 s to 4.8 min (both of those: 19 atoms, 5×5×5 k-mesh, light settings) on 16 vCPUs, summing to 50 min.", "r²SCAN+U search for the lowest filling of the orbitals, 3 runs (19 atoms, 3×3×3 k-mesh, spin-polarised, light settings): 9 to 77 s each on 4 vCPUs (AMD EPYC), summing to 2.3 min.", "r²SCAN+U relaxation, 8 runs (spin-polarised): from 13 s (19 atoms, 5×5×5 k-mesh, 2 steps) to 9.3 min (19 atoms, 6×6×6 k-mesh, 14 steps) on 16 vCPUs, summing to 24 min.", "r²SCAN+U relaxation (19 atoms, 6×6×6 k-mesh, spin-polarised, 8 steps): 8.2 min on 32 vCPUs (AMD EPYC).", "r²SCAN+U relaxation, with its SCF unconverged, 2 runs (19 atoms, 6×6×6 k-mesh, spin-polarised): 76 s to 2.1 min each on 16 vCPUs (AMD EPYC).", "r²SCAN+U single point with band energies, 2 runs (19 atoms, 6×6×6 k-mesh, spin-polarised): 24 s (bands at 107 k-points) and 35 s (bands at 24 k-points) on 16 vCPUs (AMD EPYC).", "Together these used 26 vCPU-hours."]}}